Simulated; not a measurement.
{"property": "capture of carriers at a defect's level", "host": "rock-salt MgO", "formula": "MgO", "space_group": "Fm-3m", "defect": "S on a site of O", "symbol": "S_O", "level": "(+2/+1)", "series": ["Capture at the levels of S_O in rock-salt MgO", "Capture at the (+2/+1) level of S_O in rock-salt MgO, alone and with a neighbouring defect", "Capture at the (+2/+1) level of defects on a site of O in rock-salt MgO", "Capture at the (+2/+1) level of S on an anion's site, in several hosts"], "method": "Every value is calculated by DFT, and not measured, in our plane-wave PAW DFT code. Each is under its method's name: the screened hybrid HSE06; DD-r²SCAN, which is r²SCAN with a share of 1/ε∞ = 0.333 of unscreened exact exchange; the middle-range hybrid HISS; or plain r²SCAN, whose gap is too narrow. The cell has 160 sites, on r²SCAN's lattice, with one mean-value k-point and smooth cutoffs centred on 510 eV (HSE06 and HISS) and 540 eV (DD-r²SCAN and r²SCAN). Each charge's start came from a search of many sites, shapes and spins in r²SCAN and HSE06. HSE06 relaxed those starts. To find two states that a downhill path joins, one charge's structure is then given the other charge and relaxed. Each method relaxed both states at those spins, and followed each along the line through the minima, with closed shells kept unpolarised. Lower electronic states were searched for at both minima's structures, and not at the other points. The points take a looser SCF tolerance than the default, which moved a test's energy by under 0.2 meV. Where the carrier leaves its orbital on the defect, the difference of the two curves is extended as a straight line. Levels have Kumagai and Oba's correction (Phys. Rev. B 89, 195205), and count from that method's own band edges. The ions beyond the cell are added, as a second vibration that a point charge displaces, to the relaxation energies, Huang–Rhys factors, light, barriers and cross-sections. Cross-sections follow Alkauskas, Yan and Van de Walle (Phys. Rev. B 90, 075202), on each method's anharmonic curves. All take HSE06's electron–phonon coupling with the bands within 26 meV of the edge, uncorrected for the cell's charge, and a point charge's Sommerfeld factor at HSE06's harmonic mean mass. That analysis is by our own code. There is no spin–orbit coupling, dispersion term, vibrational entropy or narrowing of the gap by vibrations.", "lab_check": {"result": "This kind missed most of the marks that were set before it was compared with measurements. Only its levels passed. The figures are HSE06's, mostly for Si, Ge and GaN, and no gate oxide or silicon nitride was checked.", "levels": "Passed in HSE06 and DD-r²SCAN, and missed in the other two. 55 of 57 were found, and missed by 0.13 eV on average (10% of the gap), and by up to 0.67. DD-r²SCAN's missed by 0.13, HISS's by 0.18 and r²SCAN's by 0.28. Differences within a host missed by 0.14 eV, which is 90% of their mean size, though those over 0.2 eV had the right sign in 93% of pairs. The only three in oxides (Ga₂O₃ and ZnO) were all about 0.4 eV too shallow (34 to 71% of their depth). HSE06's gaps of GaN and AlN are 8% too narrow, and the other hybrids' 5 to 16% too wide. Oxides' gaps may be further off.", "relaxation_energies": "Missed. 20 were too large by 0.17 eV on average (53% of the measured mean), as an offset and not a factor, and the other hybrids' were larger still. In GaN about 0.07 eV of that comes from how the measured ones are defined. Changes within a host were good to 28%, and those over 0.1 eV had the right sign in 96% of pairs. Ten phonon energies were 37% too low, largely as they leave out the ions beyond the cell.", "light": "Missed. All 16 energies were too low, by 0.45 eV on average (17%; DD-r²SCAN's missed by 12% and HISS's by 11%) and by up to 1.3 in ZnO, though changes over 0.2 eV within a host all had the right sign. Ten widths in GaN were within 11% on average, but their order was unreliable.", "cross_sections": "Missed badly. 30 of 44 got a value. The 16 that release under three times their relaxation energy were off by a median factor of 10, and by up to 10⁵. The other 14 were off by a median factor of about 6,000, and by up to 10¹⁰ or more, nearly all too low, as were all 7 at attractive centres.", "barriers": "Missed. The cross-sections' own had a value for only 11, which missed by 0.02 eV on average, or as much as their size. Of the 16 classical barriers on the curves, 8 were under 0.1 eV, and the rest were 0.12 to 2.3 eV. So a high barrier or a small cross-section here doesn't show that the real capture is slow."}, "known_error": "A random sample, of 69 levels of 25 defects, was repeated in HSE06 in a cell about twice as large, at one k-point. In gaps over 2 eV the levels moved by 0.3% of the gap on average, the relaxation energies by 1.5% of their mean and the barriers by 5% of theirs. In narrower gaps those were 1.3%, 7% and 27%, the last mostly in a few cases. Cross-sections typically moved under twofold, but at worst by over 10⁵ (in Ge). By the later, fuller set of those repeats, about one in nine distances between the minima, and one in seven Huang–Rhys factors, moved by 10% or more. Searching 26 crossings in all coordinates changed their barriers by about 20% of their mean, and lowered 5 by over 0.1 eV. In a small cell, VASP's HSE06 repeated 172 sums of the two relaxation energies to 0.3% of their mean in the wider gaps, and to 0.5% in the narrower. In one more it ended in another electronic state, and was 55% higher. A barrier that rests on an extended curve is rough. Searching 47 defects again, with three times the random moves, found a state that was over 0.1 eV lower at 5 of their 154 stable charges (3%), all in oxides.", "definitions": "Q is the mass-weighted distance along the straight line from the higher charge's minimum (x = 0) to the lower's (x = 1). A charge's relaxation energy is its energy at the other's structure above its own minimum. Its phonon energy is from the cell's curvature along Q about that minimum, and its Huang–Rhys factor counts the phonons in its relaxation. A barrier on the curves is the least classical energy at which the two states meet, with the carrier at its band's edge. Tunnelling or a crossing off the line can make a real activation energy far lower, and a repulsive centre's field adds to it. Marcus's is (released − λ)²/4λ, for the mean relaxation energy λ, where the two are within twofold. A capture is inverted if it releases more than the final charge's relaxation energy. Light's energies are vertical ones, between the level and that band's edge. They're given where they lie in the gap and both charges keep the carrier on the defect, and don't show that it glows. A width is at half height, for a Gaussian. It takes one vibration along the line for all those in the cell, and so is narrower than they would give wherever soft and stiff ones both take part. A cross-section is for direct capture by many phonons alone, into one final structure, and is the coefficient over √(3kT/m), with the density-of-states mass. It leaves out capture through excited or hydrogen-like states, other vibrations, Auger capture and light, so a real one can be far larger. The carrier is taken to be in its band, though many oxides trap holes by themselves. A host's atom between the sites, with an empty site beside it, has sometimes just swung aside by about 1 Å, with its bonds whole. A small v is a vacancy.", "notes_with_values_in_HSE06_unless_they_name_another_method": ["Some of these results are doubtful; see the notes after them."], "band_gap_eV": {"HSE06": 6.54, "DD-r²SCAN": 8.62, "HISS": 7.81, "r²SCAN": 5.69}, "level_above_valence_band_eV": {"HSE06": 0.46, "DD-r²SCAN": 1.47, "HISS": 1.13, "r²SCAN": -0.72}, "distance_between_the_minima_u½Å": {"HSE06": 4.58, "DD-r²SCAN": 4.61, "HISS": 4.62, "r²SCAN": 4.82}, "longest_move_of_an_atom_Å": {"HSE06": 0.79, "DD-r²SCAN": 0.81, "HISS": 0.8, "r²SCAN": 0.83}, "part_of_each_relaxation_energy_from_ions_beyond_the_cell_eV": 0.42, "states": [{"charge": 2, "net_spin_μB": 0, "structure_in_HSE06": "One S lies 0.37 Å from a 6-fold site of O, with 1 O at 1.75 Å and 6 Mg at 2.25 to 2.55 Å. Of the host's other atoms, these have drawn apart: O–Mg from 2.10 to 2.95 Å and O–Mg from 2.10 to 2.94 Å.", "relaxation_is_a_rough_one_from_an_extended_curve_in": "HSE06 and r²SCAN", "relaxation_energy_eV": {"HSE06": 1.53, "DD-r²SCAN": 2.15, "HISS": 2.21, "r²SCAN": 0.73}, "phonon_energy_meV": {"HSE06": 71, "DD-r²SCAN": 76, "HISS": 78, "r²SCAN": 58}, "Huang_Rhys_factor": {"HSE06": 20.0, "DD-r²SCAN": 27.0, "HISS": 28.0, "r²SCAN": 10.0}}, {"charge": 1, "net_spin_μB": 1, "structure_in_HSE06": "One S lies on a 6-fold site of O, with 6 Mg at 2.31 to 2.33 Å and 2 O at 2.91 to 2.92 Å.", "relaxation_energy_eV": {"HSE06": 3.57, "DD-r²SCAN": 3.74, "HISS": 3.8, "r²SCAN": 3.59}, "phonon_energy_meV": {"HSE06": 35, "DD-r²SCAN": 35, "HISS": 36, "r²SCAN": 40}, "Huang_Rhys_factor": {"HSE06": 94.0, "DD-r²SCAN": 98.0, "HISS": 99.0, "r²SCAN": 85.0}}], "electron_capture": {"reaction": "S_O(+2) + e⁻ → S_O(+1)", "centre": "attractive", "energy_released_eV": {"HSE06": 6.08, "DD-r²SCAN": 7.15, "HISS": 6.68, "r²SCAN": 6.41}, "barrier_on_the_curves_eV": {"DD-r²SCAN": "not found, as too few points count"}, "Marcus's_barrier_eV": {"DD-r²SCAN": 1.5, "HISS": 1.12}, "emitted_light_eV": {"HSE06": 2.51, "DD-r²SCAN": 3.41, "HISS": 2.88, "r²SCAN": 2.82}, "its_width_at_0_K_eV": {"HSE06": 0.87, "DD-r²SCAN": 0.9, "HISS": 0.89, "r²SCAN": 0.9}, "doubts_on_the_cross_section": "In HSE06 and HISS the curves cross close to the minimum at which the coupling was taken, where a coupling that is linear in the move vanishes, so the cross-section may be off tenfold or more, mostly by being too small. An attractive centre often captures much faster through its hydrogen-like states.", "direct_multiphonon_cross_section_at_300_K_cm²": {"HSE06": 9.2e-21, "HISS": 1.8e-22, "r²SCAN": 9.2e-22}, "its_range_among_the_hybrids_in_decades": 1.7, "in_HSE06": {"coupling_eV_per_u½Å": 0.25, "coupling_taken_at": "S_O(+2)", "Sommerfeld_factor_at_300_K": 20.0, "coefficient_at_300_K_cm³_per_s": 1.8e-13, "cross_section_cm²": {"150 K": 8.1e-21, "450 K": 2.4e-20}, "its_activation_energy_near_300_K_eV": 0.04}}, "hole_capture": {"reaction": "S_O(+1) + h⁺ → S_O(+2)", "centre": "repulsive", "energy_released_eV": {"HSE06": 0.46, "DD-r²SCAN": 1.47, "HISS": 1.13, "r²SCAN": -0.72}, "barrier_rests_on_an_extended_curve_in": "r²SCAN", "Marcus's_barrier_eV": {"DD-r²SCAN": 0.18, "HISS": 0.29}, "absorbed_light_that_frees_the_carrier_eV": {"HSE06": 4.03, "DD-r²SCAN": 5.22, "HISS": 4.93, "r²SCAN": 2.87}, "direct_multiphonon_cross_section_at_300_K_cm²": {"HSE06": "under 1e-24", "DD-r²SCAN": 1.9e-19, "HISS": 1.8e-23, "r²SCAN": "under 1e-24"}, "in_HSE06": {"coupling_eV_per_u½Å": 0.037, "coupling_taken_at": "S_O(+2)", "Sommerfeld_factor_at_300_K": 0.0013}}, "agreement_between_methods": {"the_level_lies": {"in the gap's lower half": "HSE06, DD-r²SCAN and HISS", "outside the gap": "r²SCAN"}, "the_lower_barrier_on_the_curves_is": {"the hole's": "HSE06, HISS and r²SCAN"}, "the_electron's_capture_is": {"inverted": "HSE06, DD-r²SCAN, HISS and r²SCAN"}, "the_hole's_capture_is": {"not inverted": "HSE06, DD-r²SCAN, HISS and r²SCAN"}, "range_of_λ_among_the_hybrids_as_percent_of_its_mean": 16}, "atoms_in_HSE06": {"orbital_that_takes_the_carrier": "By Löwdin's projections at x = 0.43 and one k-point, which can make like atoms differ, it has 46% on S1 (mostly p), 28% on O1 (mostly p) and 5% on O2 (mostly p), and 3% on the half of the atoms that is furthest from the defect.", "bonds_and_near_distances_that_change_most_Å_from_+2_to_+1": ["O1–S1 1.749 → 2.915", "O1–Mg9 2.950 → 2.178", "O1–Mg8 2.944 → 2.177", "Mg6–S1 2.551 → 2.329", "Mg5–S1 2.547 → 2.326", "Mg7–O1 2.303 → 2.107"], "columns": "atom | place at x = 0, in Å from the defect's middle | move to x = 1, in Å | moments at x = 0 and 1, in μB | Bader charges likewise", "nearest_atoms": ["S1 | 0.00 0.00 0.00 | 0.00 0.26 0.26 | 0.00 0.45 | -0.55 -1.20", "O1 | 0.00 -1.24 -1.24 | 0.00 -0.56 -0.56 | 0.00 0.13 | -1.32 -1.64", "Mg1 | 0.00 0.54 -2.19 | 0.00 -0.21 0.13 | 0.00 0.02 | 1.72 1.72", "Mg2 | 0.00 -2.19 0.53 | 0.00 0.13 -0.21 | 0.00 0.02 | 1.72 1.72", "Mg3 | 2.31 0.28 0.28 | -0.01 -0.02 -0.01 | 0.00 0.01 | 1.72 1.73", "Mg4 | -2.31 0.28 0.28 | 0.00 -0.02 -0.02 | 0.00 0.01 | 1.72 1.73", "Mg5 | -0.01 0.21 2.54 | 0.00 -0.01 0.05 | 0.00 0.02 | 1.73 1.72", "Mg6 | 0.00 2.54 0.21 | 0.00 0.05 -0.01 | 0.00 0.02 | 1.73 1.72", "O2 | -0.01 2.29 2.29 | 0.01 0.03 0.03 | 0.00 0.13 | -1.72 -1.64", "Mg7 | 2.17 -1.78 -1.78 | -0.06 -0.05 -0.05 | 0.00 0.00 | 1.74 1.74", "Mg8 | 0.01 -1.82 -4.12 | 0.00 -0.02 0.15 | 0.00 0.00 | 1.73 1.74", "Mg9 | 0.00 -4.13 -1.83 | 0.00 0.15 -0.02 | 0.00 0.00 | 1.73 1.74"]}, "curves_in_HSE06": {"columns": "x | Q in u½Å | the cell's energy in eV above its own minimum, of S_O(+2) | of S_O(+1). Brackets mark a point that the curve leaves out, as one charge's electrons are changing their state there or before it, and a dash one that wasn't obtained.", "points": ["-0.33 | -1.53 | 2.678 | (7.728)", "-0.27 | -1.23 | 1.458 | (6.331)", "-0.19 | -0.89 | 0.626 | 5.166", "-0.15 | -0.67 | 0.321 | 4.584", "0.00 | 0.00 | 0.000 | 3.148", "0.14 | 0.65 | 0.156 | 2.107", "0.29 | 1.31 | 0.454 | 1.343", "0.43 | 1.96 | 0.733 | 0.806", "0.57 | 2.62 | 0.919 | 0.441", "0.71 | 3.27 | 1.007 | 0.200", "0.86 | 3.92 | 1.039 | 0.054", "1.00 | 4.58 | (1.061) | 0.000", "1.24 | 5.66 | (1.297) | 0.210", "1.39 | 6.34 | (1.732) | 0.647", "1.54 | 7.03 | (2.526) | 1.442", "1.68 | 7.69 | (3.727) | 2.643"]}, "repeats": {"HSE06_in_78_sites_at_one_k_point": {"level_above_valence_band_eV": 0.4, "distance_u½Å": 4.54, "relaxation_energies_eV": [1.54, 3.62], "barriers_eV": {"electron": 1.21, "hole": 0.57}}}, "host_crystal": {"primitive_cell_Å": ["2.1019 -2.1019 0.0000", "-2.1019 0.0000 -2.1019", "2.1019 2.1019 0.0000"], "supercell_matrix": [[1, 4, 5], [-1, -2, 3], [3, -2, -1]], "nearest_image_Å": 12.6, "means_over_directions_in_r²SCAN": {"optical_permittivity": 3.01, "static_permittivity": 9.8, "mean_longitudinal_optical_phonon_meV": 89}, "masses_of_one_band_and_valley_in_HSE06": {"electron": {"density_of_states": 0.36, "harmonic_mean": 0.36}, "hole": {"density_of_states": 2.3, "harmonic_mean": 0.86}}}, "notes_on_the_results": {"notes_with_values_in_HSE06_unless_they_name_another_method": ["In r²SCAN the search's lowest S_O(+2) had a net spin of 2 μB, but that method's values here are at HSE06's spin.", "At the other charge's structure S_O(+2) has a lower electronic state than the one whose values are given: by 0.49 eV in DD-r²SCAN (net spin 2 μB) and 0.43 eV in HISS (net spin 2 μB).", "In HSE06, DD-r²SCAN and HISS an atom moves by over 0.6 Å, so one straight vibration describes the change only roughly.", "In r²SCAN the level lies outside the gap, so one of the two charges would give up its carrier to a band.", "In r²SCAN a curve has a hump between the minima, so the straight line is a poor path, and its barriers, phonon energies and cross-sections may be far off."]}, "run_times": ["HSE06 relaxation and search for lower electronic states in our DFT code, 3 runs (160 atoms): 16 to 30 s each on one H200.", "HSE06 in our DFT code: both charges' relaxations, the points of both curves, and the searches for lower electronic states, 2 runs (78 to 160 atoms): 118 to 222 s each on one H200.", "HSE06 relaxation of the perfect supercell, and band edges in the primitive cell, in our DFT code (160 atoms): 14 s on one H200.", "HSE06 electron–phonon couplings with the band edges in our DFT code (160 atoms): 41 s on one H200.", "DD-r²SCAN in our DFT code: both charges' relaxations, the points of both curves, and the searches for lower electronic states (160 atoms): 324 s on one H200.", "DD-r²SCAN relaxation of the perfect supercell, and band edges in the primitive cell, in our DFT code (160 atoms): 20 s on one H200.", "HISS in our DFT code: both charges' relaxations, the points of both curves, and the searches for lower electronic states (160 atoms): 298 s on one H200.", "HISS relaxation of the perfect supercell, and band edges in the primitive cell, in our DFT code (160 atoms): 35 s on one H200.", "r²SCAN in our DFT code: both charges' relaxations, the points of both curves, and the searches for lower electronic states (160 atoms): 831 s on 32 vCPUs (Intel Xeon).", "r²SCAN relaxation of the perfect supercell, and band edges in the primitive cell, in our DFT code (160 atoms): 13 s on 32 vCPUs (AMD EPYC).", "HSE06 relaxation of the perfect supercell, and band edges in the primitive cell, in our DFT code (78 atoms): 12 s on one H100."]}